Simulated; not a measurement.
{"formula": "V3W3Si2", "space_group": "R32", "property": "Bader charges", "method": {"name": "r²SCAN, with Bader's analysis of the density", "program": "our DFT code", "known_error": "In our tests on over 100 crystals, our DFT code's and VASP's mean charges of an element differed by 0.01 e in the median, and by about 0.3 e at most, in perchlorates, where our DFT code's match a calculation with all the electrons."}, "notes": ["A Bader charge is not an oxidation state: in a salt it's usually smaller, and in an alloy it also counts how the atoms share the space.", "Our own script averages the atoms' charges, and gives any maximum of the density on a bond between two like atoms of a non-metal or metalloid to those atoms.", "Electrons between the atoms, as in an electride, count as an atom's unless the density has a maximum there.", "The values leave out spin–orbit coupling."], "structure": {"cell": {"a": 6.776, "c": 8.291}, "sites": [["V", "9d", 0.252, 0, 0], ["W", "9e", 0.751, 0, 0.5], ["Si", "6c", 0, 0, 0.2426]], "relaxed_in": "r²SCAN", "starting_structure": "a calculated one, made by putting other elements into a structure from the Materials Project or the Crystallography Open Database and relaxing it with the learned potential PET-OMat"}, "values": {"mean_charges_e": {"V": 0.85, "W": -0.29, "Si": -0.85}, "mean_basin_volumes_Å3": {"V": 9.9, "W": 16.7, "Si": 15.1}}, "ground_state": {"method": "r²SCAN", "program": "our DFT code", "energy_above_hull_meV_per_atom": 0, "magnetic_order": "none"}, "run_times": {"this_property": ["Our DFT code, r²SCAN single point with Bader charges (8 atoms, 864 k-points): 75 s on 4 vCPUs (AMD EPYC)."]}}